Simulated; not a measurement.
{"material": "amorphous Al₈₀Zr₂₀ oxide", "family": "silicate glasses and oxynitrides", "design": {"base": "Al", "second": "Zr", "second_percent": 20, "third": null, "third_percent": 0, "fourth": null, "fourth_percent": 0, "nitrogen": 0}, "nominal_atomic_percent": {"Al": 30.77, "O": 61.54, "Zr": 7.69}, "method": "The learned potential PET-MAD-S 1.6 cooled 6 melts of about 98 atoms (starting temperature 3100 to 4100 K) at 69 to 90 K/ps, with its pressure corrected to DFT's, to 45% of their starting temperature, and then to 300 K in a few ps. r²SCAN+rVV10 then relaxed each glass's atoms and volume at 0 K. Springs kept the hot anions from pairing. So fast a quench leaves more disorder than a real glass has, and the composition may really crystallise or unmix. VASP then calculated the cells in r²SCAN+rVV10 at one k-point, without spin. A cell counts as relaxed if no force is over 0.15 eV/Å. A learned potential proposes how the ions follow a strain or a field, and directions in which it slides are pinned. That can leave one cell's modulus a fifth too high. The moduli are Voigt's averages, an upper bound. Neighbours are counted within 1.32 times the cation's usual distance to its three nearest anions, and their means are over the cations. The mean bond length averages each kind of bond's median. The formation energy is from the elements' crystals and molecules, whose runs had their own cutoff and k-meshes, with no correction. The electrons' responses are plain r²SCAN's. The spectrum is of independent electrons on a finer mesh, with the empty bands raised by HSE06's shift. Tauc's line is fitted where α is 30,000 to 200,000 per cm, and no gap is given where it ends well below the cells' lowest transitions. The index is at 633 nm, from ε∞ in a finite field, with that spectrum's dispersion.", "check_against_measurements": {"summary": "Against measurements on dense films and bulk glasses of oxides and oxynitrides, this method's mean error, and its root-mean-square error in a change, were: density 1% low and 5% (45 cases); Young's modulus 18% low and 21% (29 cases); index 1% high and 3% (34 cases); dielectric constant κ 3% low and 37% (76 cases); Tauc gap 13% low and 23% (31 cases, and 1 with no value). Over amorphous materials of all sorts, they were 1% high and 2% for 50 bond lengths, and 1% high and 13% for 53 coordination numbers. No formation energy or thermal conductivity was compared.", "properties": {"density": {"bar": "met", "least_change_taken_as_resolved": "12%"}, "Young's modulus": {"bar": "missed, with an error in a change of 21% (23% among films), against a bar of 11% and 64% for predicting no change", "least_change_taken_as_resolved": "26%"}, "refractive index": {"bar": "missed, with an error in a change of 4.1% among films, against a bar of 3.5% and 19% for predicting no change", "least_change_taken_as_resolved": "7%"}, "dielectric constant κ": {"bar": "missed, with an error in a change of 37% (45% among films), against a bar of 15% and 90% for predicting no change", "least_change_taken_as_resolved": "57%"}, "Tauc gap": {"bar": "missed, with an error in a change of 23%, against a bar of 9% and 39% for predicting no change", "least_change_taken_as_resolved": "26%"}, "mean bond length": {"bar": "missed, with an error in a change of 2.7% among films, against a bar of 2% and 22% for predicting no change", "least_change_taken_as_resolved": "4%"}, "mean coordination number": {"bar": "missed, with an error in a change of 13% (15% among films), against a bar of 10% and 69% for predicting no change", "least_change_taken_as_resolved": "17%"}}}, "density_g_per_cm3": {"mean": 3.781, "standard_error": 0.047, "cells": 6}, "youngs_modulus_gpa": {"mean": 148.882, "standard_error": 9.153, "cells": 6}, "refractive_index": {"mean": 1.802, "standard_error": 0.011, "cells": 4}, "static_dielectric_constant": {"mean": 12.096, "standard_error": 0.759, "cells": 4}, "tauc_gap_ev": {"mean": 5.562, "standard_error": 0.044, "cells": 4}, "mean_coordination": {"mean": 5.022, "standard_error": 0.072, "cells": 6}, "mean_bond_length_angstrom": {"mean": 1.892, "standard_error": 0.005, "cells": 6}, "formation_energy_ev_per_atom": {"mean": -3.315, "standard_error": 0.006, "cells": 6}, "reuss_lower_bound_on_youngs_modulus_gpa": 131.778, "neighbours": {"Al": {"O": {"number": 4.678, "median_distance_angstrom": 1.811}}, "O": {"Al": {"number": 2.339, "median_distance_angstrom": 1.811}, "Zr": {"number": 0.8, "median_distance_angstrom": 2.13}}, "Zr": {"O": {"number": 6.4, "median_distance_angstrom": 2.13}}}, "spectrum": {"note": "Near and below the gap it includes the defect states that so fast a quench leaves.", "photon_energy_ev": [4.6, 5.1, 5.6, 6.1, 6.6, 7.1, 7.6, 8.1, 8.6], "epsilon_2": [0.0, 0.0, 0.029, 0.213, 0.67, 1.324, 1.872, 2.153, 2.455]}, "notes_on_the_results": {"remarks": ["HSE06's highest filled and lowest empty levels at Γ, which may be a defect's, lie 5.71, 5.28, 5.25, 5.62 eV apart in the cells. It puts the six levels on each side of the gap 1.22 eV further apart, on average, than r²SCAN does.", "Tauc's line is fitted to the cells' mean r²SCAN spectrum of independent electrons, raised by that much, where α is 30,000 to 200,000 cm⁻¹. α first reaches 10,000 cm⁻¹ at 5.80 eV and 100,000 cm⁻¹ at 6.60 eV.", "The cells' own indices are 1.785, 1.789, 1.835, 1.797, and those cells' mean density is 3.776 g/cm³."]}, "run_times": ["melt and quench on the learned potential PET-MAD-S 1.6, 3 runs (99 atoms): 5,628 to 5,799 s each on 4 vCPUs (Intel Xeon).", "r²SCAN+rVV10 relaxation in VASP, 6 runs (96 to 99 atoms): 187 to 523 s each on 16 vCPUs (AMD EPYC).", "r²SCAN response to a field in VASP, 4 runs (96 to 99 atoms): 640 to 1,398 s each on 16 vCPUs (AMD EPYC, Intel Xeon).", "r²SCAN+rVV10 force constants in VASP, 4 runs (96 to 99 atoms): 363 to 1,020 s each on 16 vCPUs (AMD EPYC, Intel Xeon).", "r²SCAN+rVV10 elastic constants in VASP, 6 runs (96 to 99 atoms): 525 to 881 s each on 16 vCPUs (AMD EPYC, Intel Xeon).", "HSE06 levels in VASP, 4 runs (96 to 99 atoms): 138 to 170 s each on 16 vCPUs (AMD EPYC).", "r²SCAN optical spectrum in VASP, 4 runs (96 to 99 atoms): 312 to 599 s each on 16 vCPUs (AMD EPYC).", "melt and quench on the learned potential PET-MAD-S 1.6 (with VASP's single points, to correct its pressure), 3 runs (96 atoms): 6,686 to 6,760 s each on 4 vCPUs (AMD EPYC)."]}